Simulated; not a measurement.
{"formula": "Sr3Zn2Ge4", "space_group": "C2/m", "property": "orbital make-up of the electronic states", "method": {"name": "r²SCAN, with Löwdin's projections of the states", "program": "our DFT code", "known_error": "In our tests on 61 crystals, our DFT code and VASP agreed within 0.05 eV on a centre and 1 point on a share nine times in ten, but another choice of orbitals often changes a share by 10 to 60% of itself, and typically moves a centre by 0.1 eV, or by 0.3 for an early metal's d and 0.7 for a metal's p."}, "notes": ["Our DFT code projects the states on free atoms' orbitals, made orthogonal by Löwdin's method, and our own script averages over energy, so counts and shares are approximate.", "A shell's centre is the mean energy of the middle 80% of its filled states, over all its element's atoms, and its marks are the means around their 10% and 90% points. Its count includes its share of the bonds, so a formally empty shell has one too.", "In our tests against measurement (in arXiv:1505.05245 and arXiv:2007.11150), r²SCAN put the d states of Zn and Cd 1.6 to 3.2 eV too high.", "Energies are from the Fermi level, and states are counted down to −17 eV. A shell may have gaps between its marks, so its centre is a mean and needn't be a level. Weight in a distant band can pull a mark far out, and the centre too.", "Densities of states are of both spins, and are converged to about 5%, except beside narrow peaks and in dips. Those at the Fermi level are averaged over about 0.1 eV, so beside a steep edge they take in its tail.", "The rest of the states lies in shells that aren't named, such as most elements' outer s, or in no orbital, as between the atoms. Most metals' empty p shells aren't projected on, so their neighbours' counts and shares take in part of that weight.", "The empty d shell of Sr is projected on for the shares, and not for the counts.", "The d shell of Sr is wide enough to take in part of the neighbours' states, so its weight at the Fermi level can be too high."], "values": {"filled_shells": {"Zn 3d": {"electrons_per_atom": 10.0, "centre_eV": -7.88, "lower_mark_eV": -8.2, "upper_mark_eV": -7.6}, "Ge 4s": {"electrons_per_atom": 1.6, "centre_eV": -8.86, "lower_mark_eV": -10.8, "upper_mark_eV": -4.5}, "Ge 4p": {"electrons_per_atom": 3.7, "centre_eV": -2.68, "lower_mark_eV": -6.4, "upper_mark_eV": -0.9}}, "states_at_the_fermi_level_per_eV_per_atom": 0.19, "mean_states_per_eV_per_atom_in_ranges_from_the_fermi_level": {"−1.5 to 0 eV": 0.33, "−0.3 to 0 eV": 0.14, "0 to 0.3 eV": 0.29, "0 to 1.5 eV": 0.36}, "shares_at_the_fermi_level_percent": {"Sr 4d": 46, "Ge 4p": 36, "Ge 4s": 7, "the rest": 11}, "states_at_the_fermi_level_per_eV_per_atom_of_its_element": {"Sr 4d": 0.26, "Zn 3d": 0.004, "Ge 4s": 0.029, "Ge 4p": 0.15}}, "structure": {"cell": {"a": 11.892, "b": 4.296, "c": 8.694, "beta": 96.11}, "sites": [["Sr", "2a", 0, 0, 0], ["Sr", "4i", 0.3386, 0, 0.3296], ["Zn", "4i", 0.3845, 0, 0.7122], ["Ge", "4i", 0.0608, 0, 0.3885], ["Ge", "4i", 0.2925, 0, 0.9511]], "relaxed_in": "r²SCAN", "starting_structure": "a calculated one from the Alexandria database"}, "ground_state": {"method": "r²SCAN", "program": "our DFT code", "energy_above_hull_meV_per_atom": 0, "magnetic_order": "none"}, "notes_on_the_results": {"notes": ["Within 1.5 eV of the Fermi level the density of states, per eV and atom and averaged over about 0.1 eV, is highest (0.51) at −1.00 eV. Within 1.5 eV of the Fermi level it is lowest (0.14) at −0.30 eV."]}, "run_times": {"this_property": ["Our DFT code, r²SCAN single point with density of states, 2 runs (9 atoms, 324 k-points, 2,048-point k-mesh for the density of states): 43 to 52 s each on 16 vCPUs (AMD EPYC).", "Of these, the runs added for the analysis of the shells (methods run: r²SCAN) used 14 vCPU-minutes.", "Of these, the runs added for the analysis of the Fermi level (methods run: r²SCAN) used 11 vCPU-minutes.", "A calculation may also rest on runs that weren't added for it."]}}